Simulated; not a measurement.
{"formula": "Cs3Ca2NpS6", "space_group": "C2/m", "property": "band gap", "method": {"name": "HSE06, without phonons or spin–orbit coupling", "program": "dft", "known_error": "We have no test on such magnets, and in our tests on four magnetic dioxides of actinides HSE06 missed the measured gap by 0.3 eV on average."}, "notes": ["The least direct gap is taken within one spin.", "HSE06's band edges were sought on its k-mesh, at points where the ground state's bands lie at or near their edges, and where its own levels pointed to a narrower gap. So a place that symmetry doesn't fix is usually taken from those bands, and is only rough.", "Spin–orbit coupling, which is left out, splits a partly filled f shell, and may change this gap markedly.", "Coordinates of k are in the reciprocal axes of the conventional cell.", "The remaining notes are on the crystal's structure and ground state.", "A partly filled 5f shell has several states in r²SCAN, and a calculation can end in one that is up to 0.1 eV per atom above the lowest, with another gap and another ranking of the magnetic orders.", "The ground state's moments on neptunium are the spins alone, without the orbital moments that spin–orbit coupling brings. The real moments on neptunium, and their order, may be quite different, or they may vanish.", "r²SCAN puts the filled 5f levels of neptunium too high and the empty ones too low, so the real gap may be much wider than r²SCAN's.", "r²SCAN+rVV10 can choose the wrong magnetic order, or give one to a crystal that really has none."], "caution": "The crystal's structure or ground state is in some doubt; see the notes after the results.", "values": {"band_gap_eV": 1.98, "gap_type": "indirect", "valence_top_at": "zone-boundary point k = (0.5, 0.5, −0.5)", "conduction_bottom_at": "zone-boundary point k = (0.5, 0.5, 0)", "least_direct_gap_eV": 2.08, "least_direct_gap_at": "near k = (0.31, 0.7, −0.26)", "band_gap_with_spin_orbit_eV": null}, "structure": {"cell": {"a": 7.109, "b": 12.33, "c": 8.315, "beta": 106.53}, "sites": [["Cs", "2a", 0, 0, 0], ["Cs", "4g", 0, 0.3253, 0], ["Ca", "4h", 0, 0.1658, 0.5], ["Np", "2d", 0, 0.5, 0.5], ["S", "4i", 0.2529, 0, 0.6863], ["S", "8j", 0.2151, 0.3446, 0.6813]], "relaxed_in": "r²SCAN+rVV10", "starting_structure": "a calculated one from the Alexandria database"}, "ground_state": {"method": "r²SCAN+rVV10", "program": "dft", "energy_above_hull_meV_per_atom": 15, "band_gap_eV": 0.83, "band_gap_with_spin_orbit_eV": 0.77, "magnetic_order": "ferromagnetic", "kind_of_order_is_decided_in_this_method": false}, "notes_on_the_results": {"notes": ["Both edges belong to the majority spin.", "HSE06 with spin–orbit coupling isn't set up here for magnets. The change that the coupling makes in r²SCAN+rVV10 would leave a gap of 1.92 eV, but what it does to this partly filled shell there needn't hold in HSE06.", "The remaining notes are on the crystal's structure and ground state.", "The magnetic order is undecided, since the lowest states are too close to rank with confidence.", "The gap depends on the order: in r²SCAN+rVV10 and on the same k-points, another state, with opposed spins and no net moment, has a gap that is 0.08 eV wider.", "A distortion to a lower symmetry strains the crystal by up to 0.3% and shifts atoms by up to 0.01 Å, which is averaged out in the structure that is given."]}, "run_times": {"this_property": ["HSE06 single point with band energies, 2 runs (12 atoms, 3×3×3 k-mesh, bands at 8 k-points, spin-polarised): 7.2 to 10 min each on 16 vCPUs.", "PBEsol+U single point, 2 runs (12 atoms, 8 k-points, spin-polarised): 17 s to 2.1 min each on 4 vCPUs (Intel Xeon).", "PBEsol+U search for the lowest filling of the orbitals (12 atoms, 8 k-points, spin-polarised, light settings): 2.2 min on 4 vCPUs (Intel Xeon).", "Together these used 4.9 vCPU-hours."]}}